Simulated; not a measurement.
{"material": "amorphous SiO₂/largely crystalline HfO₂ with an oxide layer of 50% Ce and 50% Ti", "family": "dipole layers between amorphous silica and largely crystalline hafnia", "design": {"dopant": "Ti", "codopant": "Ce", "share": 50}, "added_cations_1e14_per_cm2": {"Ce": 3.63, "Ti": 3.63}, "method": "Learned potentials made this structure. NEP89 quenched the two films, and PET-MAD relaxed them, and then, with every mass set to 25 u, melted the middle of the stack at 5000 K, held it at 3200 K for 4.5 ps, cooled it to 1400 K in 9 ps and then to 100 K, and relaxed it. r²SCAN at 500 eV (PAW, Γ point, dipole correction) then relaxed it for up to 12 steps, towards 0.12 eV/Å. Atoms tagged 0 stayed where the potentials put them, and those tagged 2 moved as one body. The undoped stacks' and crystalline oxides' values were calculated beforehand in the DFT code, with the same PAW files. A threshold shift is the vacuum step of a blank, which is the same stack with a layer of HfO₂, less this stack's.", "check_against_measurements": "This method missed its check: for six elements, differences between mean shifts were 0.32 V off, where 0.25 was allowed and predicting no change gives 0.44. That supports a large change's direction, and not its size. The other quantities are unchecked. No measured shift was compared for Ce. Measured with Ti alone, in other stacks: about +0.25 V for 1 nm of its oxide (Maeng et al., Applied Physics Letters 96, 082905, 2010).", "limits": "There is no silicon channel, gate metal or fixed charge, and the layer was put at the interface by hand. The potentials have no explicit long-range electrostatics. PET-MAD's energies favour large dipoles more than r²SCAN's do, so it probably exaggerates differences between layers. The slab's free faces can set its gap. The melt's height is fixed by an assumed volume for each oxide, which the added thickness mostly repeats.", "note": "This is one small glass. Its step scatters from glass to glass by 0.6 to 1.2 V, depending on the layer, so only the mean of many is a prediction. A state's shares are as the DFT code divides it among the atoms, and another division would give other shares.", "zero_of_the_shifts": "The blank only adds HfO₂ to HfO₂, which should shift nothing, yet its vacuum step lies 0.26 ± 0.05 V from that of the stack with no layer, for an unknown cause. So the zero of these shifts is unsure by about that much, and those from the blank were mostly more negative than the measured ones.", "threshold_shift_of_all_cells_V": {"mean": -0.348, "standard_error": 0.055, "cells": 124, "mean_from_the_stack_with_no_layer": -0.085}, "r2SCAN": {"vacuum_step_hafnia_less_silica_eV": -2.242, "slab_gap_eV": 1.06, "highest_filled_state_shares": {"Si": 0.0, "O": 0.93, "Hf": 0.05, "Ce": 0.01, "Ti": 0.0}, "lowest_empty_state_shares": {"Si": 0.0, "O": 0.04, "Hf": 0.0, "Ce": 0.96, "Ti": 0.0}, "threshold_shift_V": 0.636, "largest_force_left_eV_per_angstrom": 0.102, "dopants": {"Ce": {"effective_coordination_number": 5.21, "oxygen_bond_angstrom": 2.264, "share_of_its_oxygens_on_Si": 0.55, "share_of_its_oxygens_on_Hf": 0.5}, "Ti": {"effective_coordination_number": 4.61, "oxygen_bond_angstrom": 1.88, "share_of_its_oxygens_on_Si": 0.5, "share_of_its_oxygens_on_Hf": 0.39}}, "Si_O_Si_bridges": 36, "oxygens_on_one_Si": 25, "O_O_bonds": 0}, "structure_from_the_learned_potentials": {"cell_angstrom": [10.5, 10.5, 30.0], "elements": "Si Si O O Si O O Si O Si Si Si O O O O Si Si O O O O Si O O O O O Si O Si O O O O O Si O Si O Si O O O O O O O O O Si O Si Si Si Si O Si O O O O O Si Si O O O O O O Si O Hf O Hf O O O O O O O O O Hf O Hf Hf O O O O O O Hf Hf O Hf Hf O O O O O O Hf Hf O Hf Hf Hf O O Hf O Hf O O Hf O Hf O O Hf Hf O Hf O O O O O O Hf O O O O Hf O Hf O O O O Ce O O Ce O O Ti Ti O O Ce O O Ti O O Ti O Ce O O O", "tags": "011000010001101000101101010110100101011010111000000101110001111011010101222121111121211212211212111121122221112122212222222212112221112211221111111111111111111111111111", "positions_angstrom": [[4.136, 7.156, 6.643], [8.314, 1.725, 14.482], [8.563, 9.782, 16.164], [8.192, 3.64, 8.961], [0.783, 10.255, 6.295], [3.46, 0.611, 9.327], [5.888, 6.121, 8.862], [3.72, 6.524, 11.836], [10.328, 5.417, 8.24], [1.398, 2.364, 6.788], [1.23, 7.497, 6.214], [4.5, 9.224, 16.286], [5.032, 9.56, 14.769], [1.045, 3.868, 6.364], [2.487, 2.802, 10.304], [9.166, 0.664, 9.16], [3.33, 0.616, 7.72], [4.938, 7.411, 9.258], [4.205, 2.508, 15.796], [4.761, 0.127, 7.18], [9.914, 4.364, 17.155], [4.606, 6.105, 13.147], [5.347, 4.935, 7.839], [4.757, 2.806, 11.315], [4.253, 4.158, 8.749], [0.243, 8.981, 14.7], [7.31, 9.97, 7.396], [9.448, 7.428, 9.782], [9.946, 6.574, 11.14], [4.71, 5.647, 6.524], [8.708, 3.732, 10.471], [0.608, 2.029, 8.169], [0.932, 1.259, 5.659], [1.059, 0.666, 10.339], [3.703, 7.352, 8.202], [3.42, 5.159, 11.027], [5.804, 9.42, 7.464], [9.27, 5.122, 11.011], [10.03, 5.805, 16.402], [8.168, 1.87, 7.014], [10.449, 1.535, 9.579], [9.794, 10.191, 6.891], [9.564, 0.8, 14.005], [7.404, 3.494, 11.412], [2.546, 0.762, 14.607], [0.265, 6.257, 5.771], [1.03, 7.616, 7.843], [5.348, 8.243, 6.396], [2.071, 10.156, 7.313], [5.714, 8.797, 8.968], [7.937, 3.423, 7.388], [9.921, 2.671, 10.595], [8.584, 0.428, 7.638], [2.575, 1.184, 10.54], [3.829, 3.744, 10.334], [0.86, 7.098, 19.722], [6.418, 3.913, 7.211], [10.377, 4.962, 6.678], [2.784, 7.264, 5.786], [4.554, 7.46, 10.809], [2.592, 7.48, 12.506], [0.972, 6.447, 10.449], [9.256, 7.07, 17.162], [0.256, 6.779, 9.008], [7.318, 4.006, 12.946], [6.946, 0.843, 14.209], [2.973, 2.084, 7.09], [3.687, 5.275, 15.834], [0.846, 8.879, 5.444], [7.137, 7.592, 15.325], [8.918, 4.305, 6.433], [9.784, 9.75, 13.569], [3.584, 0.378, 24.492], [10.204, 7.375, 23.029], [6.07, 2.126, 22.729], [3.703, 5.59, 20.428], [6.068, 5.625, 22.736], [6.997, 2.076, 18.65], [8.339, 2.155, 16.024], [2.284, 4.156, 20.145], [3.898, 10.493, 17.223], [0.145, 5.68, 19.321], [0.819, 9.124, 22.736], [3.804, 5.634, 18.389], [0.816, 5.626, 22.742], [2.83, 6.833, 16.872], [9.526, 2.406, 18.778], [2.291, 2.126, 24.121], [7.938, 3.386, 17.456], [8.833, 3.874, 24.497], [8.793, 2.131, 22.533], [2.106, 3.199, 17.414], [3.164, 0.571, 11.944], [3.546, 2.133, 22.537], [7.481, 3.894, 20.674], [10.204, 3.876, 23.026], [3.385, 2.354, 20.435], [1.883, 9.781, 19.976], [4.304, 3.841, 17.288], [8.334, 2.131, 20.392], [6.069, 9.125, 22.733], [7.249, 0.172, 20.197], [1.508, 1.892, 19.771], [3.545, 9.124, 22.54], [3.582, 3.875, 24.495], [8.791, 5.624, 22.54], [2.29, 5.624, 24.125], [3.662, 8.967, 20.459], [6.18, 9.764, 16.953], [8.544, 9.159, 20.423], [2.29, 9.124, 24.124], [2.61, 1.372, 16.489], [8.833, 0.378, 24.487], [8.831, 7.375, 24.499], [7.539, 9.124, 24.121], [1.012, 0.418, 17.467], [10.207, 0.376, 23.02], [6.391, 3.874, 24.546], [3.541, 5.624, 22.539], [7.541, 2.126, 24.117], [3.581, 7.374, 24.494], [4.957, 0.376, 23.022], [6.394, 0.377, 24.546], [1.141, 3.874, 24.552], [8.644, 5.439, 20.344], [7.539, 5.624, 24.124], [7.686, 7.428, 19.882], [0.671, 3.668, 18.891], [1.144, 0.376, 24.547], [1.141, 7.377, 24.556], [6.391, 7.376, 24.549], [7.404, 5.623, 13.07], [1.422, 7.712, 18.296], [9.86, 0.451, 20.894], [4.953, 3.875, 23.021], [8.793, 9.122, 22.538], [4.696, 3.872, 20.918], [4.76, 7.274, 20.968], [0.819, 2.127, 22.733], [4.954, 7.373, 23.023], [4.331, 2.172, 18.647], [5.655, 0.44, 18.687], [0.415, 9.711, 12.424], [3.301, 3.584, 13.511], [5.097, 9.082, 19.175], [6.181, 4.275, 16.858], [6.929, 7.109, 17.628], [4.415, 0.482, 20.754], [8.452, 3.134, 13.687], [4.474, 1.783, 13.315], [9.689, 9.516, 18.834], [8.329, 8.982, 13.589], [4.427, 4.704, 14.223], [8.343, 6.898, 13.923], [7.83, 5.287, 18.49], [4.779, 7.692, 16.92], [2.242, 9.319, 13.472], [9.989, 3.812, 20.858], [9.228, 5.753, 14.991], [0.617, 0.326, 19.378], [1.049, 6.266, 16.147], [10.189, 7.605, 20.796], [7.07, 9.569, 15.15], [9.717, 7.104, 12.609], [10.434, 9.008, 16.819], [2.848, 8.598, 15.834], [5.921, 3.62, 13.729], [2.271, 7.112, 20.539]]}, "structure_after_r2SCAN": {"cell_angstrom": [10.5, 10.5, 30.0], "elements": "Si Si O O Si O O Si O Si Si Si O O O O Si Si O O O O Si O O O O O Si O Si O O O O O Si O Si O Si O O O O O O O O O Si O Si Si Si Si O Si O O O O O Si Si O O O O O O Si O Hf O Hf O O O O O O O O O Hf O Hf Hf O O O O O O Hf Hf O Hf Hf O O O O O O Hf Hf O Hf Hf Hf O O Hf O Hf O O Hf O Hf O O Hf Hf O Hf O O O O O O Hf O O O O Hf O Hf O O O O Ce O O Ce O O Ti Ti O O Ce O O Ti O O Ti O Ce O O O", "tags": "011000010001101000101101010110100101011010111000000101110001111011010101222121111121211212211212111121122221112122212222222212112221112211221111111111111111111111111111", "positions_angstrom": [[4.136, 7.156, 6.643], [8.594, 1.941, 14.508], [8.859, 9.962, 16.228], [8.192, 3.64, 8.961], [0.783, 10.255, 6.295], [3.46, 0.611, 9.327], [5.888, 6.121, 8.862], [3.716, 6.555, 11.834], [10.328, 5.417, 8.24], [1.398, 2.364, 6.788], [1.23, 7.497, 6.214], [4.793, 9.428, 16.339], [5.376, 9.704, 14.827], [1.045, 3.868, 6.364], [2.499, 2.817, 10.318], [9.166, 0.664, 9.16], [3.33, 0.616, 7.72], [4.938, 7.411, 9.258], [4.465, 2.766, 15.796], [4.761, 0.127, 7.18], [10.286, 4.616, 17.204], [4.653, 6.169, 13.119], [5.347, 4.935, 7.839], [4.785, 2.877, 11.289], [4.253, 4.158, 8.749], [0.505, 9.229, 14.723], [7.31, 9.97, 7.396], [9.464, 7.442, 9.792], [9.987, 6.607, 11.144], [4.71, 5.647, 6.524], [8.719, 3.778, 10.467], [0.608, 2.029, 8.169], [0.932, 1.259, 5.659], [1.052, 0.692, 10.34], [3.703, 7.352, 8.202], [3.409, 5.186, 11.034], [5.804, 9.42, 7.464], [9.297, 5.157, 11.036], [10.363, 6.039, 16.419], [8.168, 1.87, 7.014], [10.438, 1.552, 9.574], [9.794, 10.191, 6.891], [9.796, 0.997, 13.944], [7.411, 3.604, 11.43], [2.864, 0.912, 14.614], [0.265, 6.257, 5.771], [1.03, 7.616, 7.843], [5.348, 8.243, 6.396], [2.071, 10.156, 7.313], [5.714, 8.797, 8.968], [7.937, 3.423, 7.388], [9.912, 2.693, 10.592], [8.584, 0.428, 7.638], [2.568, 1.196, 10.528], [3.812, 3.788, 10.316], [1.225, 7.342, 19.768], [6.418, 3.913, 7.211], [10.377, 4.962, 6.678], [2.784, 7.264, 5.786], [4.542, 7.488, 10.804], [2.601, 7.504, 12.526], [0.997, 6.45, 10.439], [9.605, 7.296, 17.2], [0.256, 6.779, 9.008], [7.408, 4.154, 12.955], [7.232, 1.036, 14.354], [2.973, 2.084, 7.09], [3.982, 5.474, 15.883], [0.846, 8.879, 5.444], [7.43, 7.748, 15.457], [8.918, 4.305, 6.433], [9.991, 9.921, 13.597], [3.958, 0.628, 24.539], [10.578, 7.625, 23.075], [6.444, 2.376, 22.775], [4.07, 5.827, 20.471], [6.442, 5.875, 22.782], [7.406, 2.257, 18.667], [8.765, 2.418, 16.026], [2.651, 4.39, 20.212], [4.218, 10.739, 17.231], [0.512, 5.918, 19.389], [1.193, 9.374, 22.783], [4.132, 5.842, 18.429], [1.19, 5.876, 22.788], [3.15, 7.04, 16.919], [9.904, 2.655, 18.826], [2.665, 2.376, 24.167], [8.321, 3.605, 17.492], [9.207, 4.124, 24.544], [9.167, 2.381, 22.58], [2.45, 3.399, 17.479], [3.189, 0.624, 11.935], [3.92, 2.383, 22.583], [7.845, 4.122, 20.685], [10.578, 4.126, 23.072], [3.762, 2.602, 20.485], [2.255, 10.002, 19.981], [4.65, 4.057, 17.321], [8.715, 2.362, 20.438], [6.443, 9.375, 22.78], [7.619, 0.413, 20.276], [1.884, 2.125, 19.827], [3.919, 9.374, 22.586], [3.956, 4.125, 24.542], [9.165, 5.875, 22.587], [2.664, 5.874, 24.172], [4.04, 9.2, 20.503], [6.49, 9.971, 17.006], [8.922, 9.417, 20.489], [2.664, 9.374, 24.17], [2.923, 1.587, 16.483], [9.207, 0.628, 24.534], [9.205, 7.626, 24.545], [7.913, 9.374, 24.168], [1.356, 0.647, 17.503], [10.581, 0.626, 23.067], [6.765, 4.124, 24.593], [3.915, 5.875, 22.585], [7.915, 2.376, 24.164], [3.955, 7.625, 24.54], [5.331, 0.626, 23.069], [6.768, 0.628, 24.593], [1.515, 4.124, 24.599], [9.007, 5.668, 20.381], [7.913, 5.874, 24.17], [8.071, 7.694, 19.904], [1.052, 3.901, 18.941], [1.518, 0.627, 24.593], [1.515, 7.628, 24.603], [6.765, 7.626, 24.596], [7.51, 5.764, 13.166], [1.755, 7.929, 18.322], [10.244, 0.69, 20.943], [5.327, 4.125, 23.068], [9.167, 9.372, 22.585], [5.068, 4.122, 20.964], [5.135, 7.509, 21.009], [1.193, 2.377, 22.78], [5.328, 7.623, 23.069], [4.72, 2.423, 18.699], [6.016, 0.694, 18.764], [0.574, 9.771, 12.415], [3.377, 3.66, 13.536], [5.475, 9.321, 19.224], [6.532, 4.405, 16.918], [7.296, 7.4, 17.681], [4.793, 0.727, 20.788], [8.589, 3.32, 13.659], [4.561, 1.91, 13.245], [10.036, 9.78, 18.88], [8.551, 9.136, 13.669], [4.513, 4.795, 14.237], [8.528, 7.02, 13.977], [8.168, 5.542, 18.516], [5.068, 7.916, 17.012], [2.408, 9.399, 13.453], [10.343, 4.054, 20.908], [9.483, 5.934, 15.051], [0.994, 0.567, 19.412], [1.363, 6.529, 16.115], [10.57, 7.872, 20.84], [7.332, 9.797, 15.198], [9.814, 7.18, 12.609], [10.747, 9.249, 16.874], [3.162, 8.799, 15.86], [6.007, 3.74, 13.713], [2.642, 7.355, 20.569]]}, "run_times": ["melt and quench of 2 cells with the learned potential PET-MAD, 64 runs (168 atoms): 2,435 to 5,540 s each on 4 vCPUs (AMD EPYC, Intel Xeon).", "r²SCAN relaxation, 128 runs (168 atoms): 388 to 6,854 s each on 16 vCPUs (AMD EPYC, Intel Xeon).", "HSE06 single point, 3 runs (168 atoms): 588 to 840 s each on 16 vCPUs (AMD EPYC)."]}